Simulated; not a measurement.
{"formula": "LaPtCuIn2", "space_group": "P4/nmm", "property": "relaxed structure and formation energy", "method": {"name": "r²SCAN", "program": "dft", "known_error": "On alloys and other crystals with few anions or none in our tests, it missed measured formation enthalpies by 0.05 eV per atom and volumes by 1.5% on average. Its competing phases and elements may have used any of our builds. Put on one zero, their energies agreed within 0.13 meV per atom in nine of ten, but about one magnetic run in fifty ended in another state."}, "notes": ["A learned potential took the relaxation's first steps, and DFT finished it. No distortion of lower symmetry was looked for, except any that an order of spins or orbitals brings, so the crystal may be unstable against one.", "The values with spin–orbit coupling rest on a further run, with no atom moved. All the others leave it out.", "The hull is built from a list of measured and predicted phases of these elements, in the same method. Most of those were relaxed by a learned potential and then loosely by DFT, which in a few left the potential's cell as it was.", "In our tests the cohesive energies of 22 transition metals missed by 0.4 eV per atom on average, and a compound carries its elements' errors in proportion.", "The states at the Fermi level are averaged over about 0.1 eV.", "A label such as In1 counts that element's sites, in the structure's order.", "The formation energy is relative to double hcp La, fcc Pt, fcc Cu and tetragonal In.", "Our list of phases has no other structure of this formula, so none was compared."], "structure": {"origin_choice": 2, "cell": {"a": 4.524, "c": 10.874}, "sites": [["La", "2c", 0.25, 0.25, 0.2455], ["Pt", "2c", 0.25, 0.25, 0.6411], ["Cu", "2a", 0.75, 0.25, 0], ["In", "2b", 0.75, 0.25, 0.5], ["In", "2c", 0.25, 0.25, 0.8844]], "relaxed_in": "r²SCAN", "before_relaxation": {"source": "a calculated one from the Open Quantum Materials Database", "space_group": "P4/nmm", "origin_choice": 2, "cell": {"a": 4.582, "c": 10.799}, "sites": [["La", "2c", 0.25, 0.25, 0.2454], ["Pt", "2c", 0.25, 0.25, 0.6407], ["Cu", "2a", 0.75, 0.25, 0], ["In", "2b", 0.75, 0.25, 0.5], ["In", "2c", 0.25, 0.25, 0.8853]]}}, "values": {"formation_energy_eV_per_atom": -0.647, "energy_above_hull_meV_per_atom": 73, "cohesive_energy_eV_per_atom": 4.31, "band_gap_eV": 0.0, "states_at_fermi_level_per_eV_per_atom": 0.72, "unenhanced_sommerfeld_coefficient_mJ_per_K2_per_mol_of_atoms": 1.7, "density_g_per_cm3": 9.36, "volume_Å3_per_atom": 22.25, "magnetic_order": "none", "formation_energy_with_spin_orbit_eV_per_atom": -0.641, "band_gap_with_spin_orbit_eV": 0.0, "states_at_fermi_level_with_spin_orbit_per_eV_per_atom": 0.69, "dimensions_of_bonding": 3, "is_polar": false, "nearest_neighbours_Å": {"Cu–In": 2.59, "Pt–In": 2.65, "La–Pt": 3.43}, "neighbours": {"La": "4 Pt at 3.43 Å, 8 In (4 at 3.50 and 4 at 3.57 Å) and 4 Cu at 3.50 Å", "Pt": "5 In (1 at 2.65 and 4 at 2.73 Å) and 4 La at 3.43 Å", "Cu": "4 In at 2.59 Å, 4 Cu at 3.20 Å and 4 La at 3.50 Å", "In1": "4 Pt at 2.73 Å, 4 In at 3.20 Å and 4 La at 3.57 Å [distorted cuboctahedron]", "In2": "4 Cu at 2.59 Å, 1 Pt at 2.65 Å and 4 La at 3.50 Å"}, "lowest_mixture_of_other_formulas": [{"formula": "LaPtIn4", "space_group": "Cmcm", "share_of_atoms": 0.4, "formation_energy_eV_per_atom": -0.697, "structure_is_by_analogy": true}, {"formula": "LaPtIn", "space_group": "P-62m", "share_of_atoms": 0.4, "formation_energy_eV_per_atom": -1.104, "structure_is_from": "the Materials Project"}, {"formula": "Cu", "share_of_atoms": 0.2}], "energy_above_that_mixture_meV_per_atom": 73}, "notes_on_the_results": {"notes": ["No lower state came from starting with parallel or opposed spins."]}, "run_times": {"relaxation_and_ground_state": ["The learned potential PET-MAD, first guess at the structure, which DFT may not use (10 atoms): 16 s on 4 vCPUs (AMD EPYC).", "r²SCAN single point, 9 runs: from 12 s (10 atoms, 144 k-points, light settings) to 46 s (20 atoms, 72 k-points, spin-polarised, light settings) on 4 vCPUs (Intel Xeon), summing to 3.4 min.", "r²SCAN single point, 2 runs (20 atoms, 72 k-points, spin-polarised, light settings): 12 to 14 s each on 16 vCPUs (AMD EPYC).", "r²SCAN relaxation (10 atoms, 196 k-points, 6 steps): 22 s on 16 vCPUs (Intel Xeon).", "r²SCAN single point with band energies (10 atoms, 196 k-points, bands at 121 k-points): 10 s on 16 vCPUs (Intel Xeon).", "r²SCAN single point with density of states (10 atoms, 147 k-points, 1,176-point k-mesh for the density of states): 7 s on 16 vCPUs (Intel Xeon).", "r²SCAN+SOC single point with density of states (10 atoms, 147 k-points, 1,176-point k-mesh for the density of states): 19 s on 16 vCPUs (AMD EPYC).", "Together these used 37 vCPU-minutes."]}}